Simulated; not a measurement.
{"formula": "W2Be17", "space_group": "R-3m", "property": "relaxed structure and formation energy", "method": {"name": "r²SCAN", "program": "dft", "known_error": "On alloys and other crystals with few anions or none in our tests, it missed measured formation enthalpies by 0.05 eV per atom and volumes by 1.5% on average. Its competing phases and elements may have used any of our builds. Put on one zero, their energies agreed within 0.13 meV per atom in nine of ten, but about one magnetic run in fifty ended in another state."}, "notes": ["A learned potential took the relaxation's first steps, and DFT finished it. No distortion of lower symmetry was looked for, except any that an order of spins or orbitals brings, so the crystal may be unstable against one.", "The values with spin–orbit coupling rest on a further run, with no atom moved. All the others leave it out.", "The hull is built from a list of measured and predicted phases of these elements, in the same method. Most of those were relaxed by a learned potential and then loosely by DFT, which in a few left the potential's cell as it was.", "In our tests the cohesive energies of 22 transition metals missed by 0.4 eV per atom on average, and a compound carries its elements' errors in proportion.", "The states at the Fermi level are averaged over about 0.1 eV.", "A label such as Be1 counts that element's sites, in the structure's order.", "The formation energy is relative to bcc W and hcp Be.", "Our list of phases has no other structure of this formula, so none was compared."], "values": {"formation_energy_eV_per_atom": -0.103, "energy_above_hull_meV_per_atom": 26, "cohesive_energy_eV_per_atom": 4.34, "band_gap_eV": 0.0, "states_at_fermi_level_per_eV_per_atom": 0.27, "unenhanced_sommerfeld_coefficient_mJ_per_K2_per_mol_of_atoms": 0.64, "density_g_per_cm3": 5.38, "volume_Å3_per_atom": 8.46, "magnetic_order": "none", "formation_energy_with_spin_orbit_eV_per_atom": -0.099, "band_gap_with_spin_orbit_eV": 0.0, "states_at_fermi_level_with_spin_orbit_per_eV_per_atom": 0.27, "dimensions_of_bonding": 3, "is_polar": false, "nearest_neighbours_Å": {"Be–Be": 2.07, "W–Be": 2.53}, "neighbours": {"W": "19 Be at 2.53 to 2.79 Å and 1 W at 3.36 Å", "Be1": "13 Be at 2.12 to 2.43 Å and 1 W at 2.53 Å", "Be2": "10 Be (4 at 2.08, 4 at 2.13 and 2 at 2.21 Å) and 2 W at 2.79 Å [icosahedron]", "Be3": "10 Be at 2.08 to 2.43 Å and 2 W at 2.55 Å", "Be4": "9 Be at 2.07 to 2.30 Å and 3 W (1 at 2.57, 1 at 2.73 and 1 at 2.74 Å) [distorted icosahedron]"}, "lowest_mixture_of_other_formulas": [{"formula": "WBe12", "space_group": "I4/mmm", "share_of_atoms": 0.889, "formation_energy_eV_per_atom": -0.105, "structure_is_from": "the Materials Project"}, {"formula": "WBe2", "space_group": "P6_3/mmc", "share_of_atoms": 0.111, "formation_energy_eV_per_atom": -0.317, "structure_is_from": "the Materials Project"}], "energy_above_that_mixture_meV_per_atom": 26}, "structure": {"cell": {"a": 7.272, "c": 10.536}, "sites": [["W", "6c", 0, 0, 0.3405], ["Be", "6c", 0, 0, 0.1006], ["Be", "9d", 0.5, 0, 0.5], ["Be", "18f", 0.3013, 0, 0], ["Be", "18h", 0.163, 0.837, 0.487]], "relaxed_in": "r²SCAN", "before_relaxation": {"source": "a calculated one from the Alexandria database", "space_group": "R-3m", "cell": {"a": 7.294, "c": 10.541}, "sites": [["W", "6c", 0, 0, 0.341], ["Be", "6c", 0, 0, 0.1003], ["Be", "9d", 0.5, 0, 0.5], ["Be", "18f", 0.2999, 0, 0], ["Be", "18h", 0.1632, 0.8368, 0.487]]}}, "notes_on_the_results": {"notes": ["The relaxed crystal is itself among the listed phases, one from Alexandria.", "No lower state came from starting with parallel or opposed spins.", "Its electrons could fill whole bands, but these overlap the next by at least 1.16 eV."]}, "run_times": {"relaxation_and_ground_state": ["The learned potential PET-MAD, first guess at the structure, which DFT may not use (19 atoms): 13 s on 4 vCPUs (AMD EPYC).", "r²SCAN single point, 6 runs (19 atoms): from 4 s (200 k-points, light settings) to 11 s (200 k-points, spin-polarised, light settings) on 4 vCPUs (AMD EPYC), summing to 45 s.", "r²SCAN single point, 5 runs: from 4 s (19 atoms, 9×9×9 k-mesh) to 14 s (38 atoms, 100 k-points, spin-polarised, light settings) on 16 vCPUs, summing to 50 s.", "r²SCAN relaxation, 2 runs (19 atoms): 4 s (256 k-points, 6 steps) and 7 s (9×9×9 k-mesh, 4 steps) on 16 vCPUs (AMD EPYC).", "r²SCAN single point with band energies (19 atoms, 7×7×7 k-mesh, bands at 182 k-points): 11 s on 16 vCPUs (Intel Xeon).", "r²SCAN single point with density of states (19 atoms, 112 k-points, 896-point k-mesh for the density of states): 10 s on 16 vCPUs (Intel Xeon).", "r²SCAN+SOC single point with density of states (19 atoms, 112 k-points, 896-point k-mesh for the density of states): 16 s on 16 vCPUs (Intel Xeon).", "Together these used 30 vCPU-minutes."]}}